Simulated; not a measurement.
{"property": "how strain changes a hop's barrier", "host": "zinc-blende GaP", "formula": "GaP", "defect": "an interstitial W", "symbol": "W_i", "method": "Plane-wave PAW DFT, in a supercell of 256 sites with one k-point away from Γ, Gaussian smearing of 0.01 eV and no symmetry, at 0 K and without vibrations, dispersion or spin–orbit coupling. The starts are the lowest form and the highest saddle of the lowest path for long-range travel that a search with elastic bands had found in r²SCAN, without strain and with an older build. r²SCAN relaxed the atoms to 0.005 eV/Å without strain, and to 0.01 at each strain of the series. The saddle, to twice those forces, came from a minimum-mode search that tested its curvature and order once but not its ends, and was mostly followed by relaxations across that mode and our own Newton steps along it. HSE06, PBEsol and DD-r²SCAN each moved the atoms again, without strain. Each method has its own lattice and elastic constants, and its cutoff's middle is 450 eV in r²SCAN, 390 eV in HSE06, 390 eV in PBEsol and 450 eV in DD-r²SCAN. DD-r²SCAN is a dielectric-dependent global hybrid on r²SCAN, whose 10.7% of exact exchange is the inverse of r²SCAN's optical permittivity. Each relaxed cell was searched for lower electronic states. A strained one starts from the unstrained structure and magnetic order, so another form may come lower under strain. Dipoles come from the stress less the perfect supercell's, averaged over the defect's own symmetry.", "known_error": "This kind missed its check against measurements. The main methods missed five measured migration volumes, all small, by 93% of their mean size on average. Only one was in a host with a gap, germanium, where r²SCAN has the right sign but over twice the size. No saddle's anisotropy was checked. A migration volume can depend on the supercell's size, mostly in oxides and Ge. In r²SCAN a larger supercell changed 13 of 77 migration volumes by over 10% and 0.5 Å³, with a median of 19% among those. Ten of them were among the 32 in oxides, and two among the five in Ge.", "definitions": "Strain and stress are positive in tension. The conventional cell's a lies along x and its b in the plane of x and y, and tensors are listed as xx, yy, zz, yz, xz and xy. The elastic dipole is minus the formation energy's slope in the strain, with the atoms' chemical potentials fixed. The relaxation volume is that energy's slope in the pressure, where 1 Å³ is 6.24 meV/GPa. It's the crystal's change of volume at a fixed number of sites. An atom's listed neighbours are only its nearest, and may leave out bonds that are over about a tenth longer. The barrier is the saddle's energy over the lowest form's, which needn't lie beside it, and leaves out the defect's formation. The migration dipole is the saddle's less the mean over the lowest form's orientations, and a positive migration volume means that pressure raises the barrier. Under biaxial strain the crystal is a film on the named plane with a free face, and under uniaxial stress a bar along the named direction with free sides, both by linear elasticity. Slopes are for the printed orientation under each equivalent plane or direction. The series takes at each sign the one that lowers the energy most, as if the defect could turn, and does so for the form and the saddle separately, so it gives the easiest copy of this hop, which needn't be enough for long-range travel. The barrier's slopes hold only while a strain splits the lowest form's orientations by less than kT.", "notes": ["By the search, a change of spin on the way could lower the barrier.", "This charge needn't be the stable one at a given Fermi level.", "In r²SCAN the program doubted the state or energy of the saddle (changed_orbitals).", "HSE06 has no value for the saddle, since its spin was shared out differently.", "PBEsol has no value for the saddle, since an atom moved 0.48 Å from r²SCAN's structure.", "DD-r²SCAN has no value for the saddle, since its run didn't finish.", "In r²SCAN the search for lower electronic states lowered the saddle by 0.07 eV, and the values are for that lower state.", "At some strains the program doubted the state or energy of the saddle (lower_energy_magnetic_state).", "The series has no value for the saddle at a volume change of -1.5%, a volume change of +1.5%, a biaxial strain of -1%, a biaxial strain of +1%, a biaxial strain of +2% and a uniaxial strain of +1%, since its run didn't start in the same electronic state.", "The series has no value for the saddle at a biaxial strain of -2% and a uniaxial strain of -1%, since its run didn't finish."], "host_crystal": {"space_group": "F-43m", "a_b_c_Å": {"r²SCAN": [5.452, 5.452, 5.452], "HSE06": [5.465, 5.465, 5.465], "PBEsol": [5.438, 5.438, 5.438], "DD-r²SCAN": [5.444, 5.444, 5.444]}, "volume_per_atom_Å3": {"r²SCAN": 20.26, "HSE06": 20.4, "PBEsol": 20.1, "DD-r²SCAN": 20.17}, "bulk_modulus_GPa": {"r²SCAN": 88, "HSE06": 88, "PBEsol": 85, "DD-r²SCAN": 91}, "elastic_constants_in_r²SCAN_GPa": {"C11": 142, "C12": 61, "C44": 73}, "band_gap_eV": {"r²SCAN": 1.85, "HSE06": 2.27, "PBEsol": 1.46, "DD-r²SCAN": 2.35}, "gap_under_pressure_meV_per_GPa": {"r²SCAN": -19.1, "HSE06": -20.1, "PBEsol": -21.1, "DD-r²SCAN": -17.8}}, "lowest_form": {"charge": 0, "net_spin_μB": 0, "structure_in_r²SCAN": {"point_group_within_0.04_Å": "-43m", "in_words": "One W lies between the sites, with 4 Ga at 2.53 Å and 6 P at 2.72 Å.", "nearest_atoms_Å": ["W 0.00 0.00 0.00", "Ga -1.46 1.46 1.46", "Ga 1.46 -1.46 1.46", "Ga -1.46 -1.46 -1.46", "Ga 1.46 1.46 -1.46", "P 0.00 0.00 -2.72", "P 0.00 -2.72 0.00", "P 2.72 0.00 0.00", "P -2.72 0.00 0.00", "P 0.00 2.72 0.00", "P 0.00 0.00 2.72"]}, "Bader_charges_and_volumes_in_r²SCAN": "W +0.49 e and 17.5 Å³; the perfect host's Ga +0.92 e and 14.7 Å³; the perfect host's P -0.92 e and 25.8 Å³", "elastic_dipole_eV": {"r²SCAN": [3.5, 3.5, 3.5, 0.0, 0.0, 0.0], "HSE06": [3.1, 3.1, 3.1, 0.0, 0.0, 0.0], "PBEsol": [2.4, 2.4, 2.4, 0.0, 0.0, 0.0], "DD-r²SCAN": [3.6, 3.6, 3.6, 0.0, 0.0, 0.0]}, "relaxation_volume_Å3": {"r²SCAN": 6.5, "HSE06": 5.6, "PBEsol": 4.5, "DD-r²SCAN": 6.4}}, "saddle": {"charge": 0, "net_spin_μB": 0, "structure_in_r²SCAN": {"point_group_within_0.04_Å": "m", "in_words": "One W lies between the sites, with 2 P at 2.34 Å, 1 Ga at 2.38 Å, 1 P at 2.58 Å and 2 Ga at 2.73 Å. The host's other largest moves are Ga by 0.53 Å and P by 0.34 Å.", "nearest_atoms_Å": ["W 0.00 0.00 0.00", "P -0.07 2.16 -0.89", "P -0.07 -0.89 2.16", "Ga -2.06 0.84 0.84", "P 2.40 -0.66 -0.66", "Ga 1.19 0.75 -2.34", "Ga 1.19 -2.34 0.75", "P -3.21 2.19 2.19"]}, "Bader_charges_and_volumes_in_r²SCAN": "W +0.60 e and 18.5 Å³", "elastic_dipole_eV": {"r²SCAN": [13.6, 12.7, 12.7, -1.9, -1.4, -1.4]}, "relaxation_volume_Å3": {"r²SCAN": 23.8}}, "hop": {"largest_moves_between_its_ends": "W by (1.1, 1.1, 1.1) Å", "barrier_eV": {"r²SCAN": 2.07}, "migration_dipole_eV": {"r²SCAN": [10.1, 9.2, 9.2, -1.9, -1.4, -1.4]}, "migration_volume_Å3": {"r²SCAN": 17.3}, "slopes_of_the_barrier": {"meV_per_%_of_biaxial_strain": {"(0 0 1), (0 1 0)": {"r²SCAN": -114}, "(1 0 0)": {"r²SCAN": -98}}, "meV_per_%_of_strain_under_uniaxial_stress": {"[1 1 0], [1 0 1]": {"r²SCAN": -42}, "[1 -1 0], [1 0 -1]": {"r²SCAN": -70}, "[0 1 1]": {"r²SCAN": -29}, "[0 1 -1]": {"r²SCAN": -67}}}, "classical_rates_with_an_assumed_prefactor_of_1e13_per_s": {"at_400_°C": {"log10_of_hops_per_s": {"r²SCAN": -2.5}, "factor_at_1_GPa_of_pressure": {"r²SCAN": 0.16}}}}, "agreement_of_the_methods": "No second method gave the same states, so these values aren't confirmed.", "series_in_r²SCAN": {"hydrostatic_pressure": {"volume_change_%": [-1.5, 0.0, 1.5], "pressure_GPa": [1.36, 0.0, -1.27], "lowest_form": {"change_in_formation_energy_meV": [55, 0, -51], "mean_distance_from_W_to_its_4_nearest_Ga_Å": [2.525, 2.531, 2.537]}, "saddle": {"change_in_formation_energy_meV": [null, 0, null], "mean_distance_from_W_to_its_3_nearest_P_Å": [null, 2.417, null]}, "barrier_eV": [null, 2.072, null]}, "biaxial_strain_on_(0 0 1)_unless_another_is_named": {"strain_%": [-2.0, -1.0, 0.0, 1.0, 2.0], "stress_GPa": [-3.24, -1.57, 0.0, 1.46, 2.83], "volume_change_per_unit_strain": 1.15, "lowest_form": {"change_in_formation_energy_meV": [94, 44, 0, -38, -70], "mean_distance_from_W_to_its_4_nearest_Ga_Å": [2.523, 2.527, 2.531, 2.535, 2.54]}, "saddle": {"change_in_formation_energy_meV": [null, null, 0, null, null], "mean_distance_from_W_to_its_3_nearest_P_Å": [null, null, 2.417, null, null]}, "barrier_eV": [null, null, 2.072, null, null]}, "uniaxial_stress_along_[1 1 0]_unless_another_is_named": {"strain_%": [-1.0, 0.0, 1.0], "stress_GPa": [-1.52, 0.0, 1.45], "volume_change_per_unit_strain": 0.56, "lowest_form": {"change_in_formation_energy_meV": [18, 0, -22], "mean_distance_from_W_to_its_4_nearest_Ga_Å": [2.529, 2.531, 2.533]}, "saddle": {"change_in_formation_energy_meV": [null, 0, null], "mean_distance_from_W_to_its_3_nearest_P_Å": [null, 2.417, null]}, "barrier_eV": [null, 2.072, null]}}, "run_times": ["r²SCAN relaxation and search for lower states of the perfect supercell, in the DFT code (256 atoms): 176 s on 32 vCPUs (AMD EPYC).", "r²SCAN relaxation and search for lower states, in the DFT code (257 atoms): 417 s on 32 vCPUs (AMD EPYC 9755).", "r²SCAN relaxations and searches for lower states under strain of the perfect supercell, in the DFT code, 6 runs (256 atoms): 302 to 649 s each on 32 vCPUs (AMD EPYC).", "r²SCAN relaxations and searches for lower states under strain, in the DFT code (257 atoms): 3,428 s on 32 vCPUs (AMD EPYC 9755).", "r²SCAN saddle search and search for lower states, in the DFT code (257 atoms): 11,342 s on 32 vCPUs (AMD EPYC 9755).", "r²SCAN saddle searches and searches for lower states under strain, in the DFT code (257 atoms): 25,597 s on 32 vCPUs (AMD EPYC).", "HSE06 relaxation and search for lower states of the perfect supercell, in the DFT code (256 atoms): 56 s on one H200.", "HSE06 relaxation and search for lower states, in the DFT code (257 atoms): 67 s on one H100.", "HSE06 saddle search and search for lower states, in the DFT code, 2 runs (257 atoms): 1,358 to 1,597 s each on one H100.", "PBEsol relaxation and search for lower states of the perfect supercell, in the DFT code (256 atoms): 196 s on 16 vCPUs (AMD EPYC).", "PBEsol relaxation and search for lower states, in the DFT code (257 atoms): 489 s on 16 vCPUs (AMD EPYC 9755).", "PBEsol saddle search and search for lower states, in the DFT code (257 atoms): 6,520 s on 16 vCPUs (Intel Xeon 6975P-C).", "DD-r²SCAN relaxation and search for lower states of the perfect supercell, in the DFT code (256 atoms): 72 s on one H100.", "DD-r²SCAN relaxation and search for lower states, in the DFT code (257 atoms): 92 s on one H100.", "DD-r²SCAN saddle search and search for lower states, in the DFT code, 2 runs (257 atoms): 1,313 to 1,351 s each on one H100."]}